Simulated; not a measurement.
{"formula": "WMoTeSeS2", "space_group": "P3m1", "property": "relaxed structure and formation energy", "method": {"name": "r²SCAN+rVV10", "program": "our DFT code", "known_error": "On layered crystals in our tests, it missed measured formation enthalpies by 0.08 eV per atom and volumes by 1.9% on average. Its competing phases and elements may have used any of our builds. Put on one zero, their energies agreed within 0.13 meV per atom in nine of ten, but about one magnetic run in fifty ended in another state."}, "notes": ["The values with spin–orbit coupling rest on a further run, with no atom moved. All the others leave it out. In our tests on six compounds, our DFT code and VASP differed by 0.01 eV per atom on average in the coupling's effect on the formation energy.", "The hull is built from a list of measured and predicted phases of these elements, in the same method. Most of those were relaxed by a learned potential and then loosely by DFT, which in a few left the potential's cell as it was.", "In our tests the cohesive energies of 22 transition metals missed by 0.4 eV per atom on average, and a compound carries its elements' errors in proportion.", "A label such as W1 counts that element's sites, in the structure's order."], "caution": "Some of these results are doubtful; see the notes after them.", "values": {"formation_energy_eV_per_atom": -0.629, "energy_above_hull_meV_per_atom": 94, "cohesive_energy_eV_per_atom": 4.92, "band_gap_eV": 0.0, "states_at_fermi_level_per_eV_per_atom": 0.06, "unenhanced_sommerfeld_coefficient_mJ_per_K2_per_mol_of_atoms": 0.15, "density_g_per_cm3": 7.47, "volume_Å3_per_atom": 20.4, "magnetic_order": "none", "formation_energy_with_spin_orbit_eV_per_atom": -0.614, "band_gap_with_spin_orbit_eV": 0.0, "states_at_fermi_level_with_spin_orbit_per_eV_per_atom": 0.08, "dimensions_of_bonding": 2, "is_polar": true, "nearest_neighbours_Å": {"Mo–S": 2.43, "W–S": 2.43, "Mo–Se": 2.52, "W–Te": 2.69}, "neighbours": {"W1": "6 S (3 at 2.43 and 3 at 2.44 Å) and 6 W at 3.29 Å [WS₆ trigonal prism]", "W2": "6 Te at 2.69 Å and 6 W at 3.29 Å [WTe₆ trigonal prism]", "Mo1": "6 S at 2.43 Å and 6 Mo at 3.29 Å [MoS₆ trigonal prism]", "Mo2": "6 Se at 2.52 Å and 6 Mo at 3.29 Å [MoSe₆ trigonal prism]", "Te1 and Te2": "3 W at 2.69 Å", "Se1 and Se2": "3 Mo at 2.52 Å", "S1 and S4": "3 W at 2.43 to 2.44 Å", "S2 and S3": "3 Mo at 2.43 Å"}, "lowest_mixture_of_other_formulas": [{"formula": "WS2", "space_group": "P6_3/mmc", "share_of_atoms": 0.5, "formation_energy_eV_per_atom": -0.916, "structure_is_from": "the Materials Project"}, {"formula": "MoTe2", "space_group": "P6_3/mmc", "share_of_atoms": 0.25, "formation_energy_eV_per_atom": -0.306, "structure_is_from": "the Materials Project"}, {"formula": "MoSe2", "space_group": "R3m", "share_of_atoms": 0.25, "formation_energy_eV_per_atom": -0.754, "structure_is_from": "the Materials Project"}], "energy_above_that_mixture_meV_per_atom": 94}, "structure": {"cell": {"a": 3.288, "c": 26.155}, "sites": [["W", "1a", 0, 0, 0], ["W", "1b", "1/3", "2/3", 0.2579], ["Mo", "1a", 0, 0, 0.5145], ["Mo", "1b", "1/3", "2/3", 0.7569], ["Te", "1a", 0, 0, 0.1851], ["Te", "1a", 0, 0, 0.3308], ["Se", "1a", 0, 0, 0.6933], ["Se", "1a", 0, 0, 0.8204], ["S", "1b", "1/3", "2/3", 0.0583], ["S", "1b", "1/3", "2/3", 0.4564], ["S", "1b", "1/3", "2/3", 0.5726], ["S", "1b", "1/3", "2/3", 0.9417]], "relaxed_in": "r²SCAN+rVV10", "before_relaxation": {"source": "a calculated one from the Alexandria database", "space_group": "P3m1", "cell": {"a": 3.308, "c": 29.418}, "sites": [["W", "1a", 0, 0, 0], ["W", "1b", "1/3", "2/3", 0.2516], ["Mo", "1a", 0, 0, 0.5004], ["Mo", "1b", "1/3", "2/3", 0.746], ["Te", "1a", 0, 0, 0.1862], ["Te", "1a", 0, 0, 0.3171], ["Se", "1a", 0, 0, 0.6889], ["Se", "1a", 0, 0, 0.803], ["S", "1b", "1/3", "2/3", 0.0521], ["S", "1b", "1/3", "2/3", 0.4485], ["S", "1b", "1/3", "2/3", 0.5523], ["S", "1b", "1/3", "2/3", 0.9479]]}}, "notes_on_the_results": {"notes": ["DFT reaches this structure both by itself and after a learned potential has taken the relaxation's first steps. No distortion of lower symmetry was looked for, except any that an order of spins or orbitals brings, so the crystal may be unstable against one.", "The states at the Fermi level are averaged over about 0.1 eV. Its bands overlap so little that this average may be what gives it most of them, so they and the Sommerfeld coefficient are only rough.", "The crystal's relaxation moved far from the starting structure.", "Through its 6 S, W1 shares edges with 6 W. Through its 6 Te, W2 shares edges with 6 W. Through its 6 S, Mo1 shares edges with 6 Mo. Through its 6 Se, Mo2 shares edges with 6 Mo.", "The strongest bonds, judged by their lengths, form layers, and the shortest contact between those is Se–S at 3.68 Å.", "The formation energy is relative to bcc W, bcc Mo, trigonal Te, trigonal Se and orthorhombic S₈.", "Another structure of this formula, one from the Materials Project in space group P3m1 too but with its atoms arranged differently, lies 35 meV per atom below the crystal. That structure has a formation energy of −0.664 eV per atom and 20.4 Å³ per atom, and is listed with 12 atoms in its primitive cell. On its own mesh of k-points, that structure's gap is 0.1 eV in r²SCAN+rVV10 (a full calculation, which looks between those k-points, may find it up to 1 eV narrower, or closed).", "No lower state came from starting with parallel spins.", "It has no gap, as the valence and conduction bands overlap, by at least 0.03 eV.", "With spin–orbit coupling it has no gap, as the valence and conduction bands touch. Without it there is none, as they overlap by at least 0.03 eV.", "Its bands, in r²SCAN+rVV10, touch or overlap only slightly, and that functional can close a real gap."]}, "run_times": {"relaxation_and_ground_state": ["The learned potential PET-MAD, first guess at the structure, which DFT may not use (12 atoms): 13 s on 4 vCPUs (AMD EPYC).", "Our DFT code, r²SCAN+rVV10 single point, 4 runs (12 atoms): from 14 s (49 k-points, spin-polarised) to 22 s (288 k-points) on 4 vCPUs (AMD EPYC), summing to 67 s.", "Our DFT code, r²SCAN+rVV10 single point, 2 runs (12 atoms, 144 k-points, spin-polarised, light settings): 8 to 10 s each on 16 vCPUs (AMD EPYC).", "Our DFT code, r²SCAN+rVV10 relaxation, 3 runs (12 atoms): from 14 s (450 k-points, 2 steps) to 17 s (225 k-points, 5 steps) on 16 vCPUs (AMD EPYC), summing to 47 s.", "Our DFT code, r²SCAN+rVV10 relaxation, 2 runs (12 atoms, 49 k-points): 17 s (4 steps) and 23 s (6 steps) on 4 vCPUs (AMD EPYC).", "Our DFT code, r²SCAN+rVV10 single point with band energies, 3 runs (12 atoms, 225 k-points): from 12 s (bands at 102 k-points) to 38 s (bands at 387 k-points) on 16 vCPUs (AMD EPYC), summing to 65 s.", "Our DFT code, r²SCAN+rVV10 single point with band energies (12 atoms, 225 k-points, bands at 11 k-points): 25 s on 4 vCPUs (AMD EPYC).", "Our DFT code, r²SCAN+rVV10 single point with density of states (12 atoms, 144 k-points, 1,152-point k-mesh for the density of states): 13 s on 16 vCPUs (AMD EPYC).", "Our DFT code, r²SCAN+rVV10+SOC single point with density of states (12 atoms, 144 k-points, 1,152-point k-mesh for the density of states): 2.1 min on 16 vCPUs (AMD EPYC).", "Our DFT code, r²SCAN+rVV10+SOC single point with band energies (12 atoms, 144 k-points, bands at 11 k-points): 17 s on 16 vCPUs (AMD EPYC).", "Together these used 86 vCPU-minutes."]}}